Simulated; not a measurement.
{"formula": "CsGaHfCl6", "space_group": "P-31c", "property": "Bader charges", "method": {"name": "r²SCAN+rVV10, with Bader's analysis of the density", "program": "our DFT code", "known_error": "In our tests on over 100 crystals, our DFT code's and VASP's mean charges of an element differed by 0.01 e in the median, and by about 0.3 e at most, in perchlorates, where our DFT code's match a calculation with all the electrons."}, "notes": ["A Bader charge is not an oxidation state: in a salt it's usually smaller, and in an alloy it also counts how the atoms share the space.", "Our own script averages the atoms' charges, and gives any maximum of the density on a bond between two like atoms of a non-metal or metalloid to those atoms.", "The values leave out spin–orbit coupling.", "The remaining notes are on the crystal's structure and ground state.", "The gap of a halide in r²SCAN+rVV10 is typically 25 to 35% too narrow, by our tests."], "structure": {"cell": {"a": 7.259, "c": 13.906}, "sites": [["Cs", "2b", 0, 0, 0], ["Ga", "2c", "1/3", "2/3", 0.25], ["Hf", "2d", "2/3", "1/3", 0.25], ["Cl", "12i", 0.0501, 0.3984, 0.6478]], "relaxed_in": "r²SCAN+rVV10", "starting_structure": "a calculated one from the Alexandria database"}, "values": {"mean_charges_e": {"Cs": 0.9, "Ga": 0.78, "Hf": 2.5, "Cl": -0.7}, "mean_basin_volumes_Å3": {"Cs": 39.5, "Ga": 23.7, "Hf": 11.5, "Cl": 34.3}}, "ground_state": {"method": "r²SCAN+rVV10", "program": "our DFT code", "energy_above_hull_meV_per_atom": 93, "magnetic_order": "none"}, "notes_on_the_results": {"notes": ["The basins leave out 12% of the cell, where the density is under 0.001 electrons per bohr³."]}, "run_times": {"this_property": ["Our DFT code, r²SCAN+rVV10 single point with Bader charges (18 atoms, 75 k-points): 25 s on 16 vCPUs (Intel Xeon)."]}}